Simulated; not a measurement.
{"formula": "ZrO2", "space_group": "Pca2_1", "property": "point defect", "of": {"defect": "Si on Zr's site"}, "method": {"name": "HSE06 supercell at one k-point, with the atoms relaxed from where r²SCAN left them after a search in PBEsol, and corrected for its size, with r²SCAN's changes of energy in a larger supercell of 192 atoms", "program": "VASP 6.6.1, with our DFT code for the band gap and the permittivities, and pydefect 0.10.1 for the correction", "known_error": "This sort of defect wasn't checked systematically, but donors' levels deeper than 0.1 eV were 0.3 eV from measured ones on average, and anion vacancies' 0.5 eV; those tests had no larger supercell and no relaxation in the hybrid. This method failed a later check on impurities of many sorts, though it would have passed without the cases in Ge. It missed 11 of 52 measured levels, and we allowed at most a fifth. With each missed one put at a band edge, it was off by 17% of the gap on average, and a guess of mid-gap by 24%. That leaves out 54 more, which it hadn't settled or hadn't been run for. Of the 33 in hosts other than Ge it missed 2, and was off by 9%, against that guess's 24%."}, "notes": ["Charges from +4 to −2 were calculated, in a supercell of 96 atoms whose images lie 10.6 Å apart. There, at one mean-value k-point, away from Γ, VASP relaxed 70 defect structures with PBEsol, and then, with r²SCAN, the best at each charge that the defect held. A relaxation stops, often at its first step in the second functional, once it is predicted to gain under 4 meV more in the first or 8 meV in the second, and that gain is counted. One that runs out of steps may have up to 50 meV left. The size correction (after Kumagai and Oba) uses a static permittivity of 22 to 28 by axis.", "The remaining notes are on the crystal's structure and ground state.", "The gap in r²SCAN is typically 20 to 30% too narrow, by our tests."], "caution": "Some of these results are doubtful; see the notes after them.", "values": {"host_band_gap_eV": 5.51, "stable_charges": [4, 2, 0, -1, -2], "transition_levels": [{"charges": "+4/+2", "above_valence_band_eV": 0.87, "below_conduction_band_eV": 4.63}, {"charges": "+2/0", "above_valence_band_eV": 1.23, "below_conduction_band_eV": 4.28}, {"charges": "0/-1", "above_valence_band_eV": 4.88, "below_conduction_band_eV": 0.62}, {"charges": "-1/-2", "above_valence_band_eV": 4.9, "below_conduction_band_eV": 0.61}]}, "structure": {"cell": {"a": 5.287, "b": 5.073, "c": 5.098}, "sites": [["Zr", "4a", 0.0306, 0.2336, 0], ["O", "4a", 0.1342, 0.4323, 0.3582], ["O", "4a", 0.2294, 0.9637, 0.7512]], "relaxed_in": "r²SCAN", "starting_structure": "a calculated one from the Materials Project"}, "ground_state": {"method": "r²SCAN", "program": "our DFT code", "energy_above_hull_meV_per_atom": 17, "magnetic_order": "none"}, "notes_on_the_results": {"notes": ["VASP then relaxed the perfect cell and seven of the defect's structures in HSE06, on the same lattice. The perfect cell's atoms moved by up to 0.02 Å, which gained 0.04 eV, and the defect's structures were given the same moves beforehand. The valence-band top is the perfect cell's highest level, moved by r²SCAN's step from its k-point to the true top. The gap of 5.51 eV is HSE06's by our DFT code on r²SCAN's structure, plus the 0.01 eV by which relaxing widened it at the cell's k-point.", "With r²SCAN, VASP also relaxed the states that are stable or nearly so in a larger supercell, of 192 atoms whose images lie 14.4 Å apart, and corrected them likewise. That changed their energies by +0.18 eV at +4, +0.15 eV at +3, +0.08 eV at +2, +0.04 eV at +1, +0.03 eV at 0, −0.01 eV at −1 and −0.02 eV at −2. HSE06 wasn't run in that cell, and its energies at those charges are given the same changes.", "As the Fermi level rises through the gap, the defect's charge goes from +4 to +2, then 0, then −1, then −2. (+4/+2) lies 0.87 eV above the valence-band top and 4.63 eV below the conduction-band bottom. It takes more than one electron at once (negative U), and there the charge +3 lies 0.19 eV higher. (+2/0) lies 1.23 eV above the valence-band top and 4.28 eV below the conduction-band bottom. It takes more than one electron at once (negative U), and there the charge +1 lies 0.18 eV higher. (0/−1) lies 4.88 eV above the valence-band top and 0.62 eV below the conduction-band bottom. (−1/−2) lies 4.90 eV above the valence-band top and 0.61 eV below the conduction-band bottom.", "Counting from the valence-band top, the study from r²SCAN's energies, in HSE06's gap of 5.50 eV on r²SCAN's structure, has (+4/+3) at 0.68 eV; (+3/+2) at 0.74 eV; (+2/0) at 1.11 eV; (0/−1) at 4.79 eV; (−1/−2) at 4.93 eV.", "At a charge of 0, it has 6 O at 1.74 to 2.22 Å, where Zr had 7 O at 2.04 to 2.29 Å, and lies 0.3 Å off the site. At a charge of −1, with one unpaired electron and 56% of the atoms' spin on one Si, it has 3 O at 1.67 to 1.71 Å, where Zr had 7 O at 2.04 to 2.29 Å, and lies 0.6 Å off the site. At a charge of −2, it has 3 O at 1.75 to 1.84 Å, where Zr had 7 O at 2.04 to 2.29 Å, and lies 0.5 Å off the site. At a charge of +2, it has 5 O at 1.67 to 1.90 Å, where Zr had 7 O at 2.04 to 2.29 Å, and lies 0.6 Å off the site, and one O atom has moved 1.6 Å off its site. At a charge of +4, it has 5 O at 1.66 to 1.87 Å, where Zr had 7 O at 2.04 to 2.29 Å, and lies 0.5 Å off the site, and 2 O atoms have moved 1.0 to 1.3 Å off their sites.", "The defect's own relaxation in HSE06 gained 0.07 eV at +4, 0.11 eV at +3, 0.04 eV at +2, 0.04 eV at +1, 0.03 eV at 0, 0.04 eV at −1 and 0.03 eV at −2.", "The following capture's numbers are only for information, and aren't settled, since one of its two states isn't counted as stable. At a charge of +2 the defect can capture an electron from the conduction-band bottom, which frees 4.10 eV. The atoms then move, by 9.3 amu^½ Å in mass-weighted distance, and give 3.69 eV to phonons, so the emission peaks at 0.41 eV. Of that relaxation, 0.28 eV is the correction for the cell's size, mostly for the ions' polarisation beyond it. The motion and its forces are only those within the cell. By the forces that set off that motion, the phonons' mean energy is 23 meV, and so the Huang–Rhys factor is 161. That makes the band 0.69 eV wide at half its height in the cold, and 1.06 eV at 300 K. The two states' parabolas cross 0.01 eV up, which is the classical barrier to capture without light. Any error in HSE06's gap passes into these energies. This capture is at the level (+2/+1), 1.40 eV above the valence-band top and 4.10 eV below the conduction-band bottom. That isn't among the levels above, since the state at a charge of +1 misses being stable by 0.18 eV where it comes nearest. In that state, with one unpaired electron and 69% of the atoms' spin on one O, it has 6 O at 1.79 to 1.87 Å, where Zr had 7 O at 2.04 to 2.29 Å, and lies 0.4 Å off the site.", "An electron that might trap itself beside it wasn't sought. This Si has no valence electron left to give once the defect's charge is 0, so at +2 and +4 the further holes are on the host's atoms, some of which may have formed a new bond. Only the nearest neighbours are listed, so longer bonds may be left out.", "The charge −1 is stable by only 0.01 eV, which is within this method's error, so it may not be stable at all. In the study in r²SCAN, but for the move of the valence-band top to HSE06's, the last hole at a charge of +4 and +2 is bound hardly more deeply, if at all, than one that traps itself in the perfect crystal, which gains 0.52 eV with its self-interaction avoided. So it may belong or pass to the host, and those charges may not be stable. HSE06 often makes so wide a gap too narrow, by a few tenths of an eV or, in the widest, by over 2 eV, so levels may lie further from one edge or both than is given, and one just inside the true gap may be missed.", "The remaining notes are on the crystal's structure and ground state.", "The crystal lies 17 meV per atom above another structure of this formula, a measured one (COD 2300296) in space group P2_1/c."]}, "run_times": {"this_property": ["Our DFT code, r²SCAN single point (12 atoms, 72 k-points): 4 s on 4 vCPUs (AMD EPYC).", "Our DFT code, HSE06 single point with band energies (12 atoms, 36 k-points, bands at 8 k-points): 55 s on 16 vCPUs (Intel Xeon).", "Our DFT code, r²SCAN single point with band energies (12 atoms, 128 k-points, bands at 4 k-points): 6 s on 4 vCPUs (AMD EPYC).", "Our DFT code, r²SCAN DFPT Γ-point phonons, permittivity and Born charges with their ground state (12 atoms, 72 k-points, further k-points of its own for the field's response): 13 s on 16 vCPUs (AMD EPYC).", "pydefect, finite-size charge corrections, 88 runs: 2 to 4 s each on 4 vCPUs, summing to 3.5 min.", "Its runs, timed or not, include those on the perfect crystal, and the semilocal search for the defect's structures."]}}